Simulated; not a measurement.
{"formula": "Ca2MgRh4Sb3", "space_group": "P-4m2", "property": "Bader charges", "method": {"name": "r²SCAN, with Bader's analysis of the density", "program": "our DFT code", "known_error": "In our tests on over 100 crystals, our DFT code's and VASP's mean charges of an element differed by 0.01 e in the median, and by about 0.3 e at most, in perchlorates, where our DFT code's match a calculation with all the electrons."}, "notes": ["Sites are numbered by element in the order of the structure's list, and are given only where an element's atoms differ by 0.05 e or more.", "A Bader charge is not an oxidation state: in a salt it's usually smaller, and in an alloy it also counts how the atoms share the space.", "Our own script averages the atoms' charges, and gives any maximum of the density on a bond between two like atoms of a non-metal or metalloid to those atoms.", "Electrons between the atoms, as in an electride, count as an atom's unless the density has a maximum there.", "The values leave out spin–orbit coupling."], "values": {"mean_charges_e": {"Ca": 1.44, "Mg": 1.54, "Rh": -1.03, "Sb": -0.1}, "charges_of_unlike_sites_e": {"Rh1": -0.59, "Rh2": -0.6, "Rh3": -1.45, "Sb1": -0.34, "Sb2": 0.02}, "mean_basin_volumes_Å3": {"Ca": 14.2, "Mg": 6.2, "Rh": 24.2, "Sb": 24.7}}, "structure": {"cell": {"a": 4.299, "c": 11.124}, "sites": [["Ca", "2g", 0, 0.5, 0.2495], ["Mg", "1a", 0, 0, 0], ["Rh", "1c", 0.5, 0.5, 0.5], ["Rh", "1d", 0, 0, 0.5], ["Rh", "2g", 0, 0.5, 0.8631], ["Sb", "1b", 0.5, 0.5, 0], ["Sb", "2g", 0, 0.5, 0.6336]], "relaxed_in": "r²SCAN", "starting_structure": "a calculated one from the Alexandria database"}, "ground_state": {"method": "r²SCAN", "program": "our DFT code", "energy_above_hull_meV_per_atom": 50, "magnetic_order": "none"}, "run_times": {"this_property": ["Our DFT code, r²SCAN single point with Bader charges (10 atoms, 432 k-points): 39 s on 4 vCPUs (AMD EPYC)."]}}